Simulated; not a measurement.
{"formula": "BaPd4SnP2", "space_group": "P4/mmm", "property": "band gap", "method": {"name": "HSE06, without phonons or spin–orbit coupling", "program": "dft", "known_error": "In our tests HSE06 closed several narrow gaps, of up to 0.3 eV, and an optical one of 0.75 eV. A zero can also be false where the real crystal has a lower symmetry."}, "structure": {"cell": {"a": 4.108, "c": 9.715}, "sites": [["Ba", "1a", 0, 0, 0], ["Pd", "4i", 0, 0.5, 0.3147], ["Sn", "1b", 0, 0, 0.5], ["P", "2h", 0.5, 0.5, 0.1941]], "relaxed_in": "r²SCAN", "starting_structure": "a calculated one from the Alexandria database"}, "values": {"band_gap_eV": 0.0, "band_gap_with_spin_orbit_eV": null}, "ground_state": {"method": "r²SCAN", "program": "dft", "energy_above_hull_meV_per_atom": 58, "band_gap_eV": 0.0, "band_gap_with_spin_orbit_eV": 0.0, "magnetic_order": "none"}, "notes_on_the_results": {"notes": ["HSE06 with spin–orbit coupling wasn't run, since so plain a metal would have no gap with it either."]}, "run_times": {"this_property": ["HSE06 single point with band energies (8 atoms, 147 k-points, bands at 9 k-points): 28 s on 16 vCPUs (AMD EPYC)."]}}